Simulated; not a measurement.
{"step": "TiCpCl3* → Ti(cyclo[CCHCHCHCH])Cl3* + H*", "covered_by": "Al*, 24 in the cell, or 17.1 a nm²", "abbreviations": {"Cp": "cyclopentadienyl, C5H5"}, "face": "Al₃Ti(110)", "about": "Part of a network of reactions for the thermal atomic layer deposition of Al3Ti on itself. The slab was cut from the crystal at rev-vdW-DF2's lattice (a = 3.833, c = 8.610 Å), and is 8.1 Å thick, with its lowest 57% of atoms held and Al outermost. In rev-vdW-DF2 it had the lowest surface energy of 23 endings of 9 low-index faces that aren't polar, each in its smallest cell, at chemical potentials midway between those of the film's equilibria with its two neighbouring solids. In rev-vdW-DF2's tests of this slab with Cl, CO and an adatom, a finer k-mesh than the energies' moved an energy of adsorption by up to 0.03 eV (1.9%), a wider cell (where the site was the same) by 0.007 eV (0.5%), and more held layers by 0.07 eV (4.5%), where the percentages are of those energies' mean size.", "method": "Plane-wave PAW DFT in our DFT code. rev-vdW-DF2 made the structures and vibrations, from starts that learned potentials proposed, and r²SCAN+rVV10, optB88-vdW and RPBE are single points on those structures. optB88-vdW is close kin to rev-vdW-DF2, so their agreement shows little. RPBE has no dispersion, so it binds large fragments too weakly, to the slab and to each other. A star marks what is adsorbed. Energies are electronic, with no zero-point energy unless they say so. PET-MAD ran with D3 dispersion. The slab is Al66Ti18, with its lowest 48 atoms held, in a cell of 1.40 nm² by 30 Å, with a dipole correction. Its k-mesh is 2×2 shifted for structures and 3×3 shifted for energies, which are extrapolated from a Gaussian smearing of 0.2 eV. Each energy had a search for lower electronic states. rev-vdW-DF2's also tested for a magnet, and the other methods have spin only where it found one. In a bond or a structure the slab's atoms are marked (s) and the layer's (l), and z is from the slab's highest atom under the layer alone. Atoms count as bonded within 1.22 times the sum of their covalent radii plus 0.1 Å, and hollows of different stacking aren't told apart. Wavenumbers are with the slab held still, so by the reduced mass the stretch of a bond to one of its atoms is too low, by up to about half where that atom is much the lighter. The layer is held still too, so the stretch of a heavy atom's bond to one of its light atoms can be several times too low. The layer serves as the surface. Its atoms stay near their places in the lowest arrangement found in which all touch the slab, and none of the slab's moves by over about 1.8 Å. Each energy is taken against that layer alone. Whatever the equation names is added to the whole layer. Whether such a layer would form, or last at a process's temperature, isn't tested here. Each reactant and product is at its lowest found, in a cell of its own with the whole layer. But TiCpCl3* was sought by landing the free molecule, so a lower form may lie behind a barrier. A path may pass through such a form, and the values still count from the given one.", "the_layer_alone_in_rev-vdW-DF2": {"copies_by_their_bonds": {"Al to 1 Al": 12, "Al to 5 Al": 6, "Al to 4 Al and 1 Ti": 6}, "contacts_of_bonding_length_between_copies": {"Al–Al": 72}}, "search": "The learned potential PET-MAD began 18 scans and 40 guesses with the bonds half made, and refined the lowest. DFT tried 3 of its lowest paths, and a lower one may exist. Moves between sites are taken to be faster than the step.", "known_errors": ["Against 15 barriers of small molecules on Ru, Rh, Ir and NiAl, derived from measurements (three are those of functionals that match molecular beams, one of them RPBE), the mean absolute error was 0.41 eV (46% of the mean size) in rev-vdW-DF2, 0.50 (55%) in r²SCAN+rVV10, 0.35 (39%) in optB88-vdW and 0.16 (18%) in RPBE. On average rev-vdW-DF2 put the 7 from the gas 0.56 eV (77%) too low, the 5 splittings on the surface 0.29 eV (31%) too low and the 3 recombinations 0.28 eV (22%) too high. In rev-vdW-DF2, 29 differences between them of over 0.2 eV (0.87 on average) were 58% off, and 86% had the right sign. So rev-vdW-DF2 missed our pass mark (0.2 eV and 25%, with differences under 50% off and 85% right in sign). RPBE met it. Trends between faces are barely tested. No measured case had a halogen, a precursor or a large ligand, or was on Mo or a silicide.", "In all 26 whole reactions that were checked against tabulated enthalpies (of metal halides, carbonyls and RuO₄), all four methods put the way from the gaseous precursor to the film too far uphill, by a mean 1.6 to 1.9 eV a molecule (47% to 57% of the mean size). Their spread doesn't show this error, and how it's shared among the steps is unknown.", "That check is of clean faces. Among spectators only two values were checked, water's binding among O on Ru and CO's barrier to burning among O on Rh (with 0.44 of a layer, against the measured 0.5), and the mean absolute error was 0.18 eV (20% of the mean size) in rev-vdW-DF2, 0.33 (37%) in r²SCAN+rVV10, 0.18 (21%) in optB88-vdW and 0.27 (30%) in RPBE. These are too few for a pass.", "A lower arrangement may exist. A fragment that is no step's reactant has seldom had such a start.", "Of 161 random states and tops on covered faces, a search twice as long from another seed found one lower by over 0.1 eV for 29 (18%), by 1.12 eV at most, and only a higher one for 25. It found one for 1 of the 2 that had none.", "In 14 random cases with no spin in the narrower cells, VASP's r²SCAN+rVV10 gave the saddles' heights over their two ends within 0.008 eV of this program's on average (1.0% of their mean size), and 0.04 eV at worst."], "outcome": "The top is a saddle that was converged on DFT's forces, with a negative curvature along its mode. DFT relaxations from its two sides gave the structures before and after it. Those could stop at 0.05 eV/Å, so either may be a shelf and no true minimum. It's the highest point of a path of several stages, not all of which DFT followed.", "top_above_the_free_molecule_eV": {"covered": {"rev-vdW-DF2": 0.05, "r²SCAN+rVV10": 0.21, "optB88-vdW": -0.1, "RPBE": 1.38, "range": "1.48 eV, 340% of their mean size (0.31 eV without RPBE)", "signs": "differ"}, "clean": {"rev-vdW-DF2": 0.08, "r²SCAN+rVV10": -0.09, "optB88-vdW": 0.07, "RPBE": 1.58}}, "rise_of_the_top_from_the_clean_face_eV": {"rev-vdW-DF2": -0.03, "r²SCAN+rVV10": 0.3, "optB88-vdW": -0.17, "RPBE": -0.2, "range": "0.50 eV, 286% of their mean size (0.47 eV without RPBE)", "signs": "differ"}, "in_rev-vdW-DF2": {"apart": {"H*": "H to 2 Al"}, "along_the_path": {"before": {"eV_against_the_top_on_the_structures_mesh": -0.98, "parting_C6–H7_Å": 1.09, "bonded": "Ti to 2 Al; Cl to 1 Al (×3)"}, "top": {"eV_against_the_top_on_the_structures_mesh": 0.0, "parting_C6–H7_Å": 1.36, "bonded": "Ti to 1 Al; C to 1 Al; Cl to 1 Al (×2)"}, "after": {"eV_against_the_top_on_the_structures_mesh": -0.62, "parting_C6–H7_Å": 2.53, "bonded": "C to 1 Al; H to 1 Al; Cl to 1 Al (×2)"}}, "at_the_top": {"bonds_to_the_slab_Å": {"Ti1–Al(l)": [3.11], "C6–Al(l)": [2.09], "Cl13–Al(l)": [2.35], "Cl14–Al(l)": [2.38]}, "own_bonds_Å": {"Ti1–C2": 2.34, "Ti1–C4": 2.3, "C2–C4": 1.41, "Ti1–C6": 2.32, "C4–C6": 1.46, "Ti1–H7": 1.98, "C6–H7": 1.36, "Ti1–C8": 2.31, "C6–C8": 1.46, "Ti1–C10": 2.34, "C2–C10": 1.42, "C8–C10": 1.41, "Ti1–Cl12": 2.27, "Ti1–Cl13": 2.49, "Ti1–Cl14": 2.5}, "bader_charge_e": -1.63, "bader_charges_e": {"Ti1": 1.63, "C2": -0.12, "C4": -0.16, "C6": -0.61, "C8": -0.15, "C10": -0.11, "Cl12": -0.58, "Cl13": -0.77, "Cl14": -0.77}, "work_function_eV": {"the_layer_alone": 4.32, "with_it": 4.3}, "moment_of_the_cell_μB": 0.24, "structure_Å": "Ti1 0.00 0.00 5.78; C2 -0.95 1.66 7.12; H3 -1.63 1.39 7.92; C4 -1.31 1.89 5.77; H5 -2.32 1.84 5.37; C6 -0.11 2.17 4.98; H7 0.03 1.11 4.14; C8 0.97 2.09 5.95; H9 2.02 2.22 5.71; C10 0.46 1.78 7.23; H11 1.04 1.62 8.13; Cl12 0.12 -1.60 7.37; Cl13 2.36 -0.55 5.19; Cl14 -2.16 -1.04 5.05; Al(l) 0.04 -0.36 2.69; Al(l) -0.05 3.38 3.28; Al(l) 2.78 -0.46 2.87; Al(l) -2.74 -0.46 2.82"}}, "notes": ["In rev-vdW-DF2 the minimum just before the top lies 0.22 eV below the lowest state that the reactant's own search found, so no energy or rate is taken from that state."], "doubts": ["Some of these results are doubtful; see the notes after them."], "notes_on_the_results": {"doubts": ["The top moves an atom of the slab or the layer by 0.76 Å, so it doesn't simply lie on the face as that was cut.", "The clean face's top has a moment in r²SCAN+rVV10 that differs from rev-vdW-DF2's by over 2 μB, so that energy may include the slab's own magnetism."]}, "run_times": ["a search for a fragment's layers with the learned potential PET-MAD (114 atoms): 1,811 s on 16 vCPUs (AMD EPYC).", "anneals by molecular dynamics, and relaxations with a learned potential, and not DFT (108 atoms): 63 s on one shared H100.", "relaxations with a learned potential, and not DFT (108 atoms): 2 s on one shared H100.", "rev-vdW-DF2 relaxation of a slab in our DFT code, 4 runs (108 atoms): 74 to 128 s each on 16 vCPUs (AMD EPYC, Intel Xeon).", "rev-vdW-DF2 single point on a slab in our DFT code, with a search for lower electronic states, 3 runs (108 atoms): 25 to 234 s each on 16 vCPUs (AMD EPYC).", "a search for a fragment's poses with the learned potential PET-MAD (122 atoms): 1,065 s on 16 vCPUs (AMD EPYC).", "a search for a step's saddles with the learned potential PET-MAD (122 atoms): 2,441 s on 16 vCPUs (AMD EPYC).", "rev-vdW-DF2 search for a saddle and its ends in our DFT code, with the learned potential PET-MAD choosing the steps (122 atoms): 2,434 s on 16 vCPUs (AMD EPYC).", "r²SCAN+rVV10 single point on a slab in our DFT code, with a search for lower electronic states (108 atoms): 122 s on 16 vCPUs (AMD EPYC).", "optB88-vdW single point on a slab in our DFT code, with a search for lower electronic states (108 atoms): 81 s on 16 vCPUs (Intel Xeon).", "RPBE single point on a slab in our DFT code, with a search for lower electronic states (108 atoms): 51 s on 16 vCPUs (Intel Xeon).", "rev-vdW-DF2 single point on a slab in our DFT code, with a search for lower electronic states (122 atoms): 235 s on 32 vCPUs (AMD EPYC).", "r²SCAN+rVV10 single point on a slab in our DFT code, with a search for lower electronic states (122 atoms): 626 s on 32 vCPUs (AMD EPYC).", "optB88-vdW single point on a slab in our DFT code, with a search for lower electronic states (122 atoms): 174 s on 32 vCPUs (AMD EPYC).", "RPBE single point on a slab in our DFT code, with a search for lower electronic states (122 atoms): 161 s on 32 vCPUs (AMD EPYC).", "rev-vdW-DF2 force constants of an adsorbate by finite differences in our DFT code, 3 runs (122 atoms): 730 to 1,391 s each on 16 vCPUs (AMD EPYC, Intel Xeon)."]}